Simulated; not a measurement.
{"formula": "Y2Pt2Zn15", "space_group": "R-3m", "property": "optical response and colour of a metal", "method": {"name": "r²SCAN", "program": "dft", "known_error": "In our tests on 21 metals, its reflectance near 633 nm missed the measured one by 4 percentage points in the median, but by 19 to 28 in copper, TiN and AuAl₂, and in an earlier test by 38 in VN."}, "notes": ["The spectrum is that of independent particles, without local fields or spin–orbit coupling. The free electrons' damping isn't calculated, but taken as 0.1 eV. The transitions between bands are smeared by 0.1 eV, and their lifetimes, which would smooth peaks and dips, are left out.", "A reflectance is a flat surface's at normal incidence, and the colour is that of its mirror reflection in daylight. They and ε are means over polarisations. The film is free-standing and has that mean ε, and the sunlight is AM1.5G. The sphere is far smaller than the wavelength, and a value for a range is a mean over photon energy.", "The lowest plasmon is taken as the first energy at which ε₁ rises through zero with an ε₂ under 2, or under 5 if that zero is sharp. The strongest peak of energy loss can lie far higher. Over 8 eV ε₁ often grazes zero, so the plasmon can be many eV wide, and another zero could have counted. Its energy hasn't been tested against measurement."], "structure": {"cell": {"a": 8.891, "c": 12.952}, "sites": [["Y", "6c", 0, 0, 0.338], ["Pt", "6c", 0, 0, 0.1131], ["Zn", "9d", 0.5, 0, 0.5], ["Zn", "18f", 0.2864, 0, 0], ["Zn", "18h", 0.1635, 0.8365, 0.4855]], "relaxed_in": "r²SCAN", "starting_structure": "a calculated one from the Alexandria database"}, "values": {"unscreened_plasma_energy_of_free_electrons_eV": 4.26, "least_unscreened_plasma_energy_over_polarisations_eV": 3.9, "polarisation_of_plasmon_and_onset": "along c", "lowest_plasmon_eV": 13.72, "interband_onset_eV": null, "reflectance_percent": {"450 nm": 55, "550 nm": 57, "633 nm": 64, "650 nm": 66}, "permittivity_at_633_nm": {"ε1": -9.6, "ε2": 16}, "interband_ε2": {"0.5 eV": 114, "0.75 eV": 84, "1 eV": 53, "1.25 eV": 34, "1.5 eV": 24, "2 eV": 15, "3 eV": 14, "5 eV": 6.6}, "plasmonic_quality_−ε1/ε2_at_633_nm": 0.61, "colour_CIELAB": {"L*": 81, "a*": 4, "b*": 4, "C*": 5}, "sunlight_absorbed_by_an_opaque_piece_percent": 32, "daylight_through_a_10_nm_film_percent": 28, "width_of_hyperbolic_range_eV": 0.0, "absorption_of_a_small_sphere_in_water_um2_per_um3": {"400 to 700 nm": 17, "700 to 1350 nm": 3.6}, "mean_interband_ε2_from_800_to_2500_nm": 57}, "ground_state": {"method": "r²SCAN", "program": "dft", "energy_above_hull_meV_per_atom": 26, "magnetic_order": "none"}, "notes_on_the_results": {"notes": ["The free electrons' plasma energy is 4.26 eV (3.9 across c and 4.9 along c). The plasmon is given for light polarised along c, where the crystal conducts best. With the transitions between bands, the lowest plasmon lies at 13.72 eV, where that polarisation's ε₁ rises through zero and ε₂, with the free electrons' part, is 0.89.", "For light polarised along c, the ε₂ of the transitions between bands is already over 1 at 0.3 eV, the lowest energy that is looked at, so no onset is given. A clear window, in which it stays under 1 just above the plasmon, is looked for only where the plasmon lies under 5 eV.", "At 633 nm, by axis, ε is −7.2 + 16i across c and −14 + 15i along c. Depending on the polarisation, it reflects 61% across c and 72% along c, a contrast of 11 points.", "The absorption of a small sphere of it in water has no strong, clear peak between 0.5 and 5 eV, but rises to 79 μm² per μm³ by 5 eV. The sphere's plasmon needs ε₁ near −3.5 and a small ε₂."]}, "run_times": {"this_property": ["r²SCAN single point with independent-particle optics (19 atoms, 200 k-points, 230 bands, k·p interpolation between the k-points): 3.9 min on 4 vCPUs (Intel Xeon)."]}}